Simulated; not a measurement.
{"material": "amorphous Hf₅₁Si₃₃Mg₁₆ oxide", "family": "amorphous high-κ oxides", "design": {"base": "Hf", "second": "Si", "second_percent": 33, "third": "Mg", "third_percent": 16, "fourth": null, "fourth_percent": 0, "nitrogen": 0}, "nominal_atomic_percent": {"Hf": 17.96, "Mg": 5.63, "O": 64.79, "Si": 11.62}, "method": "One cell of this glass, which learned potentials quenched from the melt and DFT then relaxed. One cell's values scatter about the glass's. Springs kept the hot anions from pairing. So fast a quench leaves more disorder than a real glass has, and the composition may really crystallise or unmix. VASP then calculated the cells in r²SCAN+rVV10 at one k-point, without spin. A cell counts as relaxed if no force is over 0.15 eV/Å. A learned potential proposes how the ions follow a strain or a field, and directions in which it slides are pinned. That can leave one cell's modulus a fifth too high. The moduli are Voigt's averages, an upper bound. Neighbours are counted within 1.32 times the cation's usual distance to its three nearest anions, and their means are over the cations. The mean bond length averages each kind of bond's median. The formation energy is from the elements' crystals and molecules, whose runs had their own cutoff and k-meshes, with no correction. The electrons' responses are plain r²SCAN's. The spectrum is of independent electrons on a finer mesh, with the empty bands raised by HSE06's shift. Tauc's line is fitted where α is 30,000 to 200,000 per cm, and no gap is given where it ends well below the cells' lowest transitions. The index is at 633 nm, from ε∞ in a finite field, with that spectrum's dispersion.", "check_against_measurements": {"summary": "Against measurements on dense films and bulk glasses of oxides and oxynitrides, this method's mean error, and its root-mean-square error in a change, were: density 1% low and 5% (45 cases); Young's modulus 18% low and 21% (29 cases); index 1% high and 3% (34 cases); dielectric constant κ 3% low and 37% (76 cases); Tauc gap 13% low and 23% (31 cases, and 1 with no value). Over amorphous materials of all sorts, they were 1% high and 2% for 50 bond lengths, and 1% high and 13% for 53 coordination numbers. No formation energy or thermal conductivity was compared.", "properties": {"density": {"bar": "met", "least_change_taken_as_resolved": "12%"}, "Young's modulus": {"bar": "missed, with an error in a change of 21% (23% among films), against a bar of 11% and 64% for predicting no change", "least_change_taken_as_resolved": "26%"}, "refractive index": {"bar": "missed, with an error in a change of 4.1% among films, against a bar of 3.5% and 19% for predicting no change", "least_change_taken_as_resolved": "7%"}, "dielectric constant κ": {"bar": "missed, with an error in a change of 37% (45% among films), against a bar of 15% and 90% for predicting no change", "least_change_taken_as_resolved": "57%"}, "Tauc gap": {"bar": "missed, with an error in a change of 23%, against a bar of 9% and 39% for predicting no change", "least_change_taken_as_resolved": "26%"}, "mean bond length": {"bar": "missed, with an error in a change of 2.7% among films, against a bar of 2% and 22% for predicting no change", "least_change_taken_as_resolved": "4%"}, "mean coordination number": {"bar": "missed, with an error in a change of 13% (15% among films), against a bar of 10% and 69% for predicting no change", "least_change_taken_as_resolved": "17%"}}}, "atoms_in_the_cell": {"Hf": 18, "Mg": 5, "O": 65, "Si": 12}, "density_g_per_cm3": 6.339, "youngs_modulus_gpa": 117.637, "mean_coordination": 5.286, "mean_bond_length_angstrom": 1.978, "formation_energy_ev_per_atom": -3.364, "static_dielectric_constant": 11.134, "refractive_index": 1.848, "tauc_gap_ev": 6.14, "bulk_modulus_gpa": 67.525, "shear_modulus_gpa": 48.625, "electronic_dielectric_constant": 3.342, "hse06_gap_between_levels_at_gamma_ev": 5.932, "failures": [], "structure_from_the_learned_potential": {"cubic_cell_side_angstrom": 10.732, "positions_angstrom": {"Hf": [[1.429, 10.108, 6.976], [8.194, 8.08, 7.941], [6.999, 1.136, 1.894], [3.453, 8.527, 10.431], [2.418, 7.026, 6.023], [4.402, 3.988, 4.598], [1.783, 10.152, 2.058], [0.477, 3.406, 9.722], [4.614, 10.144, 7.146], [2.073, 1.733, 4.435], [7.313, 0.309, 5.582], [7.696, 4.043, 0.466], [6.383, 1.681, 9.226], [6.847, 4.462, 7.437], [6.542, 6.981, 1.825], [10.214, 1.516, 1.434], [3.326, 2.708, 7.805], [10.339, 2.149, 6.434]], "Mg": [[2.668, 6.829, 2.722], [9.82, 6.005, 2.466], [7.865, 3.319, 4.362], [9.577, 9.198, 0.664], [1.296, 4.678, 4.526]], "O": [[9.515, 4.702, 10.445], [7.09, 1.505, 3.913], [0.333, 5.862, 5.743], [5.26, 3.966, 2.761], [6.173, 8.522, 6.735], [3.024, 10.607, 3.721], [9.4, 9.356, 9.358], [8.44, 1.98, 5.97], [5.264, 8.398, 0.553], [4.504, 8.505, 8.533], [5.89, 5.207, 0.51], [8.555, 7.076, 5.941], [4.251, 1.912, 4.299], [3.021, 8.952, 6.321], [0.375, 10.529, 0.712], [10.119, 7.2, 0.713], [0.413, 2.996, 4.854], [1.11, 1.308, 2.722], [6.19, 0.638, 7.309], [8.744, 4.628, 6.764], [6.443, 0.047, 10.706], [0.272, 9.63, 3.264], [3.026, 0.771, 6.807], [4.253, 6.482, 6.795], [8.545, 9.946, 7.105], [8.205, 1.066, 8.905], [2.424, 8.306, 1.41], [6.996, 7.28, 3.711], [9.96, 2.084, 10.318], [8.108, 9.493, 4.605], [5.372, 0.089, 2.499], [1.119, 5.425, 2.522], [0.771, 0.653, 5.581], [8.489, 2.825, 1.943], [6.194, 4.111, 5.502], [9.085, 4.966, 4.215], [9.705, 7.575, 3.806], [3.172, 10.665, 0.478], [8.021, 5.678, 1.688], [6.525, 6.359, 8.02], [3.231, 4.465, 1.04], [4.318, 0.865, 9.005], [2.307, 9.914, 8.987], [7.393, 3.582, 9.152], [6.35, 2.455, 0.45], [3.263, 6.635, 10.033], [9.381, 6.764, 8.833], [6.922, 8.601, 9.293], [5.247, 3.135, 7.966], [10.636, 0.525, 7.913], [1.697, 7.676, 4.137], [0.872, 5.588, 9.912], [1.764, 6.875, 7.887], [3.125, 5.631, 4.62], [0.371, 3.31, 7.778], [8.703, 0.188, 1.626], [0.342, 8.727, 5.941], [2.091, 1.916, 9.461], [0.923, 3.241, 1.054], [2.682, 4.383, 8.717], [2.941, 3.299, 5.951], [2.508, 3.475, 3.307], [4.555, 6.4, 2.247], [5.295, 10.408, 5.146], [7.638, 8.54, 1.069]], "Si": [[0.306, 8.468, 4.329], [10.079, 6.231, 10.174], [6.595, 9.194, 10.725], [4.59, 0.369, 3.851], [2.247, 5.897, 9.048], [2.87, 0.537, 9.754], [9.215, 10.668, 8.449], [1.911, 4.109, 1.938], [5.312, 7.406, 7.556], [8.217, 7.92, 4.515], [4.699, 4.903, 1.572], [9.464, 5.595, 5.669]]}}, "structure_relaxed_by_dft": {"cubic_cell_side_angstrom": 10.726, "positions_angstrom": {"Hf": [[1.419, 10.108, 6.984], [8.194, 8.074, 7.933], [6.996, 1.129, 1.893], [3.443, 8.537, 10.427], [2.412, 7.027, 6.02], [4.406, 3.991, 4.586], [1.781, 10.154, 2.065], [0.477, 3.408, 9.716], [4.6, 10.138, 7.151], [2.075, 1.736, 4.435], [7.306, 0.302, 5.595], [7.696, 4.033, 0.462], [6.366, 1.68, 9.22], [6.845, 4.447, 7.424], [6.532, 6.969, 1.816], [10.208, 1.516, 1.429], [3.306, 2.716, 7.789], [10.335, 2.151, 6.429]], "Mg": [[2.665, 6.838, 2.725], [9.819, 5.996, 2.465], [7.859, 3.314, 4.349], [9.575, 9.192, 0.676], [1.307, 4.673, 4.53]], "O": [[9.51, 4.7, 10.435], [7.086, 1.497, 3.911], [0.349, 5.865, 5.753], [5.255, 3.972, 2.747], [6.168, 8.516, 6.732], [3.02, 10.601, 3.728], [9.398, 9.351, 9.363], [8.432, 1.976, 5.973], [5.254, 8.393, 0.547], [4.5, 8.491, 8.537], [5.888, 5.201, 0.49], [8.552, 7.061, 5.939], [4.254, 1.911, 4.29], [3.011, 8.956, 6.323], [0.382, 10.529, 0.706], [10.122, 7.194, 0.717], [0.41, 2.997, 4.848], [1.107, 1.315, 2.72], [6.186, 0.626, 7.316], [8.761, 4.607, 6.772], [6.439, 0.043, 10.7], [0.256, 9.633, 3.259], [3.01, 0.779, 6.816], [4.247, 6.472, 6.805], [8.533, 9.947, 7.109], [8.191, 1.068, 8.905], [2.421, 8.312, 1.418], [6.984, 7.263, 3.706], [9.947, 2.088, 10.303], [8.099, 9.482, 4.612], [5.375, 0.069, 2.501], [1.118, 5.424, 2.522], [0.772, 0.659, 5.584], [8.492, 2.816, 1.945], [6.204, 4.107, 5.487], [9.096, 4.961, 4.216], [9.696, 7.566, 3.802], [3.175, 10.68, 0.501], [8.016, 5.669, 1.678], [6.536, 6.349, 8.01], [3.222, 4.447, 1.022], [4.313, 0.868, 9.007], [2.313, 9.923, 8.994], [7.379, 3.578, 9.145], [6.345, 2.454, 0.454], [3.26, 6.638, 10.054], [9.389, 6.763, 8.818], [6.917, 8.59, 9.283], [5.238, 3.126, 7.933], [10.625, 0.531, 7.914], [1.692, 7.686, 4.144], [0.875, 5.58, 9.896], [1.77, 6.902, 7.895], [3.127, 5.637, 4.609], [0.452, 3.283, 7.764], [8.699, 0.177, 1.616], [0.321, 8.737, 5.946], [2.094, 1.937, 9.479], [0.91, 3.239, 1.053], [2.716, 4.406, 8.699], [2.934, 3.304, 5.928], [2.512, 3.473, 3.303], [4.54, 6.399, 2.224], [5.289, 10.405, 5.158], [7.639, 8.521, 1.062]], "Si": [[0.291, 8.472, 4.329], [10.079, 6.228, 10.166], [6.591, 9.183, 10.717], [4.591, 0.364, 3.854], [2.257, 5.907, 9.048], [2.871, 0.556, 9.77], [9.206, 10.667, 8.456], [1.908, 4.107, 1.934], [5.317, 7.395, 7.561], [8.206, 7.905, 4.511], [4.69, 4.9, 1.546], [9.473, 5.586, 5.676]]}}, "run_times": ["melt and quench on the learned potential PET-MAD-S 1.6 (with VASP's single points, to correct its pressure), 6 runs (97 to 102 atoms): 8,172 to 12,163 s each on 4 vCPUs (AMD EPYC).", "r²SCAN+rVV10 relaxation in VASP, 6 runs (97 to 102 atoms): 235 to 542 s each on 16 vCPUs (AMD EPYC, Intel Xeon).", "r²SCAN response to a field in VASP, 4 runs (99 to 102 atoms): 866 to 2,011 s each on 16 vCPUs (AMD EPYC, Intel Xeon).", "r²SCAN+rVV10 force constants in VASP, 4 runs (99 to 102 atoms): 450 to 1,008 s each on 16 vCPUs (AMD EPYC, Intel Xeon).", "r²SCAN+rVV10 elastic constants in VASP, 6 runs (97 to 102 atoms): 640 to 1,887 s each on 16 vCPUs (AMD EPYC, Intel Xeon).", "HSE06 levels in VASP, 4 runs (99 to 102 atoms): 124 to 313 s each on 16 vCPUs (AMD EPYC, Intel Xeon).", "r²SCAN optical spectrum in VASP, 4 runs (99 to 102 atoms): 549 to 1,343 s each on 16 vCPUs (AMD EPYC, Intel Xeon)."]}